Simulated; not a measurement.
{"formula": "HfNi4As2", "space_group": "P4_2/mnm", "property": "magnetic ground state among collinear orders", "method": {"name": "r²SCAN", "program": "dft", "known_error": "On metals of V to Ni other than oxides and halides in our tests, it told rightly whether a magnet has a net moment or is an antiferromagnet in 82 of 96, made strong magnets' net moments 14% too large on average, and gave moments to 13 of 22 that have no magnetic order. Its competing phases and elements may have used one too. Put on one zero, their energies agreed within 0.13 meV per atom in nine of ten, but about one magnetic run in fifty ended in another state."}, "notes": ["The values leave out spin–orbit coupling."], "values": {"magnetic_order": "none", "kind_of_order_is_decided_in_this_method": true, "net_moment_μB_per_formula_unit": 0.0}, "structure": {"cell": {"a": 7.003, "c": 3.716}, "sites": [["Hf", "2a", 0, 0, 0], ["Ni", "8i", 0.1564, 0.5899, 0], ["As", "4f", 0.2833, 0.2833, 0]], "relaxed_in": "r²SCAN", "starting_structure": "a calculated one from the Materials Project"}, "ground_state": {"method": "r²SCAN", "program": "dft", "energy_above_hull_meV_per_atom": 12}, "notes_on_the_results": {"notes": ["No lower state came from starting with parallel or opposed spins."]}}